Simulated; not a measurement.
{"formula": "Ca2ZnRhO6", "space_group": "C2/m", "property": "effective masses", "method": {"name": "r²SCAN without spin–orbit coupling or phonons, as the bare bands' conductivity masses, averaged over each edge's carriers at 300 K", "program": "The DFT code and BoltzTraP2 26.3.1", "known_error": "We have no test on magnets, whose masses depend strongly on the functional."}, "notes": ["A carrier's mass is the harmonic mean over directions.", "The distance to the next band is the least at one k-point, among the states within 0.1 eV of the edge.", "The masses are averaged over magnetic domains.", "The moments are held in their order, which a real crystal may have lost at 300 K. Another order, even of nearly the same energy, can halve or double a heavy mass.", "The remaining notes are on the crystal's structure and ground state.", "r²SCAN can choose the wrong magnetic order, or give one to a crystal that really has none."], "caution": "Some of these results are doubtful; see the notes after them.", "structure": {"cell": {"a": 9.393, "b": 5.427, "c": 5.498, "beta": 124.91}, "sites": [["Ca", "4i", 0.2493, 0, 0.7325], ["Zn", "2a", 0, 0, 0], ["Rh", "2d", 0, 0.5, 0.5], ["O", "4i", 0.2616, 0, 0.163], ["O", "8j", 0.0555, 0.2537, 0.3151]], "relaxed_in": "r²SCAN", "starting_structure": "a calculated one from the Alexandria database"}, "values": {"electron_mass_mₑ": 2.0, "electron_masses_by_direction_mₑ": {"at 17° from the normal to the bc plane": 1.4, "at 17° from c": 2.4, "along b": 2.6}, "electron_density_of_states_mass_mₑ": 3.2, "effective_density_of_conduction_states_at_300_K_per_cm3": 1.4e+20, "distance_to_the_next_conduction_band_of_its_spin_eV": 0.1, "hole_mass_mₑ": 2.6, "hole_masses_by_direction_mₑ": {"at 12° from the normal to the bc plane": 2.2, "along b": 2.3, "at 12° from c": 3.7}, "hole_density_of_states_mass_mₑ": 2.5, "effective_density_of_valence_states_at_300_K_per_cm3": 9.8e+19, "distance_to_the_next_valence_band_of_its_spin_eV": 0.19}, "ground_state": {"method": "r²SCAN", "program": "dft", "energy_above_hull_meV_per_atom": 70, "magnetic_order": "antiferromagnetic"}, "notes_on_the_results": {"notes": ["The gap of these bands, 0.41 eV, is well under HSE06's, 1.23, but HSE06 can overstate the gaps of such compounds, so either may be the nearer.", "The real crystal may be a metal, without these band edges.", "The magnetic cell is twice as large as the crystal's primitive cell. That folds the bands, so the next band can be the same one, brought from another wavevector.", "The remaining notes are on the crystal's structure and ground state.", "Without a U, the gap in r²SCAN of a compound with moments on an open d shell can be several times too narrow.", "The ground state leaves out spin–orbit coupling, which is strong on Rh, and can change or remove the moments, and with them the order and any gap."]}, "run_times": {"this_property": ["r²SCAN single point with band energies, 5 runs (20 atoms, 180 k-points, spin-polarised): from 38 s (bands at 264 k-points) to 61 s (bands at 122 k-points) on 16 vCPUs, summing to 3.9 min.", "BoltzTraP2, band interpolation and Boltzmann transport (20 atoms, 16 bands, 650 irreducible k-points): 15 s on 4 vCPUs (AMD EPYC).", "Together these used 63 vCPU-minutes."]}}